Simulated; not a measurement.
{"formula": "Rb4Ce3InSe8", "space_group": "R-3m", "property": "magnetic ground state among collinear orders", "method": {"name": "r²SCAN+rVV10", "program": "dft", "known_error": "On compounds of Ce, Yb and the actinides in our tests, it told rightly whether a magnet has a net moment or is an antiferromagnet in 29 of 41, and gave moments to 30 of 43 that have no magnetic order. Its competing phases and elements may have used any of our builds. Put on one zero, their energies agreed within 0.13 meV per atom in nine of ten, but about one magnetic run in fifty ended in another state."}, "notes": ["The moments are spins alone, and a site's is that within a sphere whose radius is about 0.4 of its atom's shortest bond.", "The polarisation is averaged over about 0.1 eV.", "r²SCAN leaves the 4f electron of trivalent Ce at the Fermi level, which can make an insulator a metal. A partly filled 4f shell has several states in r²SCAN, and a calculation can end in one that is up to 0.1 eV per atom above the lowest.", "r²SCAN+rVV10 can give a metal moments that are too large, or that the real one lacks, and can choose the wrong order.", "The moment on Ce is the spin alone, without the orbital moment, which opposes the spin and is usually larger."], "caution": "Some of these results are doubtful; see the notes after them.", "structure": {"cell": {"a": 8.632, "c": 23.703}, "sites": [["Rb", "3a", 0, 0, 0], ["Rb", "9e", 0.5, 0, 0], ["Ce", "9d", 0.5, 0, 0.5], ["In", "3b", 0, 0, 0.5], ["Se", "6c", 0, 0, 0.2348], ["Se", "18h", 0.1726, 0.8274, 0.1003]], "relaxed_in": "r²SCAN+rVV10", "starting_structure": "a calculated one from the Alexandria database"}, "values": {"magnetic_order": "ferromagnetic", "kind_of_order_is_decided_in_this_method": false, "net_moment_μB_per_formula_unit": 2.88, "magnetisation_T": 0.066, "site_moments_μB": {"Ce": 0.97}, "spin_polarisation_at_fermi_level_percent": 85, "list_of_orders": [{"order": "spins opposed in none of the Ce–Ce pairs at 4.32 Å and all at 8.28 Å", "energy_meV_per_magnetic_atom": -0.6}, {"order": "parallel spins", "energy_meV_per_magnetic_atom": 0}, {"order": "spins opposed in 2/3 of the Ce–Ce pairs at 4.32 Å and 1/3 at 8.28 Å", "energy_meV_per_magnetic_atom": 0.3}, {"order": "spins opposed in 2/3 of the Ce–Ce pairs at 4.32 Å and 2/3 at 8.28 Å", "energy_meV_per_magnetic_atom": 25}]}, "ground_state": {"method": "r²SCAN+rVV10", "program": "dft", "energy_above_hull_meV_per_atom": 51}, "notes_on_the_results": {"notes": ["By their coarse meshes of k-points, the list's energies can be several meV off.", "The magnetic order is undecided, since the lowest states are too close to rank with confidence. One of them has opposed spins and no net moment, and the values are for another.", "No state is clearly lower than this one, of those found from five collinear starts. The list's distances and energies, per Ce, are from rougher runs with fewer k-points, on the structure relaxed from parallel spins. With the full k-points, and relaxed only where that promised a gain, the best other state lies 0.1 meV per Ce lower. That is so slight that parallel spins are shown by convention. The list leaves out the state without moments, which lies at +528."]}}